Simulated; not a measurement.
{"formula": "Rb3U2Ge2O11", "space_group": "P2_1/c", "property": "Bader charges", "method": {"name": "r²SCAN+U (U = 1 eV on uranium), with Bader's analysis of the density", "program": "our DFT code", "known_error": "In our tests on over 100 crystals, our DFT code's and VASP's mean charges of an element differed by 0.01 e in the median, and by about 0.3 e at most, in perchlorates, where our DFT code's match a calculation with all the electrons."}, "notes": ["Sites are numbered by element in the order of the structure's list, and are given only where an element's atoms differ by 0.05 e or more.", "A Bader charge is not an oxidation state: in a salt it's usually smaller, and in an alloy it also counts how the atoms share the space.", "Our own script averages the atoms' charges, and gives any maximum of the density on a bond between two like atoms of a non-metal or metalloid to those atoms.", "The values leave out spin–orbit coupling.", "The remaining notes are on the crystal's structure and ground state.", "The ground state's moments on uranium are the spins alone, without the orbital moments that spin–orbit coupling brings. The real moments on uranium, and their order, may be quite different, or they may vanish.", "In our tests on UO₂, CeO₂ and CeF₃, the gap in r²SCAN+U was about 1 to 3 eV too narrow (against the measured gaps in Chen and Kaltsoyannis, J. Phys. Chem. C 126, 11426, 2022; Lukens et al., Chemical Science, 2023; and Itoh et al., Journal of Luminescence, 2009).", "With spin–orbit coupling a gap in r²SCAN+U is usually too narrow, so it needn't be nearer the real one than the gap without.", "r²SCAN+U can choose the wrong magnetic order, or give one to a crystal that really has none."], "caution": "The crystal's structure or ground state is in some doubt; see the notes after the results.", "values": {"mean_charges_e": {"Rb": 0.89, "U": 2.98, "Ge": 2.45, "O": -1.23}, "charges_of_unlike_sites_e": {"U1": 3.06, "U2": 3.05, "U3": 2.9, "O1": -1.31, "O2": -1.03, "O3": -1.28, "O4": -1.06, "O5": -1.17, "O6": -1.29, "O7": -1.32, "O8": -1.3, "O9": -1.29, "O10": -1.29, "O11": -1.18}, "mean_basin_volumes_Å3": {"Rb": 27.6, "U": 15.2, "Ge": 8.0, "O": 17.5}}, "structure": {"cell": {"a": 6.991, "b": 12.24, "c": 15.765, "beta": 105.32}, "sites": [["Rb", "4e", 0.006, 0.1501, 0.5886], ["Rb", "4e", 0.0475, 0.6605, 0.1615], ["Rb", "4e", 0.4884, 0.1729, 0.0747], ["U", "2a", 0, 0, 0], ["U", "2d", 0.5, 0, 0.5], ["U", "4e", 0.3464, 0.5571, 0.7439], ["Ge", "4e", 0.2019, 0.0722, 0.8243], ["Ge", "4e", 0.4564, 0.2079, 0.3408], ["O", "4e", 0.0364, 0.607, 0.7393], ["O", "4e", 0.0469, 0.1484, 0.0027], ["O", "4e", 0.1893, 0.5224, 0.4048], ["O", "4e", 0.2415, 0.053, 0.4761], ["O", "4e", 0.268, 0.5224, 0.6135], ["O", "4e", 0.2939, 0.1145, 0.2746], ["O", "4e", 0.3128, 0.1932, 0.8787], ["O", "4e", 0.3362, 0.0238, 0.7527], ["O", "4e", 0.3942, 0.6446, 0.0658], ["O", "4e", 0.4049, 0.73, 0.7227], ["O", "4e", 0.4198, 0.5941, 0.8767]], "relaxed_in": "r²SCAN+U (U = 1 eV on uranium)", "starting_structure": "a calculated one from the Materials Project"}, "ground_state": {"method": "r²SCAN+U", "program": "our DFT code", "energy_above_hull_meV_per_atom": 0, "magnetic_order": "ferromagnetic", "kind_of_order_is_decided_in_this_method": false}, "notes_on_the_results": {"notes": ["The remaining notes are on the crystal's structure and ground state.", "The magnetic order is undecided, since the lowest states are too close to rank with confidence.", "The ground state's band edges weren't searched for again with spin–orbit coupling, so its gap with that may be too wide."]}, "run_times": {"this_property": ["Our DFT code, r²SCAN+U single point with Bader charges (72 atoms, 36 k-points, spin-polarised): 3.7 min on 16 vCPUs (AMD EPYC)."]}}